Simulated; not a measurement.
{"formula": "Y6Zn2Sb", "space_group": "Immm", "property": "electric field gradients and quadrupole couplings", "method": {"name": "r²SCAN", "program": "dft", "known_error": "In our tests on 74 crystals, 83 quadrupole couplings of various elements lay typically 10% from the measured ones, and within 25% four times in five, though small ones can be far off."}, "notes": ["The gradients are for atoms at rest. Vzz is the tensor's principal value of largest size. A coupling is the size of eQVzz/h, for the isotope's tabulated quadrupole moment Q (Stone, IAEA, INDC(NDS)-0833, 2021). A site's number counts its element's sites in the structure's order.", "Spin–orbit coupling is left out, which can move the gradients at and beside Sb. In our tests it moved some heavy elements' by next to nothing, and Bi's in Bi₂Se₃ by over half."], "caution": "Some of these results are doubtful; see the notes after them.", "structure": {"cell": {"a": 9.663, "b": 9.361, "c": 10.966}, "sites": [["Y", "8l", 0, 0.1953, 0.18], ["Y", "8m", 0.2999, 0, 0.2234], ["Y", "8n", 0.3123, 0.2917, 0], ["Zn", "4e", 0.141, 0, 0], ["Zn", "4i", 0, 0, 0.383], ["Sb", "2b", 0, 0.5, 0.5], ["Sb", "2d", 0.5, 0, 0.5]], "relaxed_in": "r²SCAN", "starting_structure": "a calculated one from the Alexandria database"}, "values": {"sites": {"Y1": {"Vzz_1e21_V_per_m2": -3.06, "asymmetry": 0.28}, "Y2": {"Vzz_1e21_V_per_m2": -3.86, "asymmetry": 0.37}, "Y3": {"Vzz_1e21_V_per_m2": -9.83, "asymmetry": 0.97}, "Zn1": {"Vzz_1e21_V_per_m2": 7.57, "asymmetry": 0.16, "isotope": "67Zn", "quadrupole_coupling_size_MHz": 22.3, "highest_NQR_line_MHz": 6.67}, "Zn2": {"Vzz_1e21_V_per_m2": -3.35, "asymmetry": 0.95, "isotope": "67Zn", "quadrupole_coupling_size_MHz": 9.89, "highest_NQR_line_MHz": 2.64}, "Sb1": {"Vzz_1e21_V_per_m2": 3.89, "asymmetry": 0.38, "Vzz_axis": "along b", "isotope": "121Sb", "quadrupole_coupling_size_MHz": 51.1, "highest_NQR_line_MHz": 14.9}, "Sb2": {"Vzz_1e21_V_per_m2": -5.27, "asymmetry": 0.15, "Vzz_axis": "along b", "isotope": "121Sb", "quadrupole_coupling_size_MHz": 69.2, "highest_NQR_line_MHz": 20.7}}}, "ground_state": {"method": "r²SCAN", "program": "dft", "energy_above_hull_meV_per_atom": 88, "magnetic_order": "none"}, "notes_on_the_results": {"notes": ["By Löwdin's projections, Sb1's p orbital along the axis of Vzz holds 1.27 electrons, and the two across it 1.30 each on average; Sb2's p orbital along the axis of Vzz holds 1.36 electrons, and the two across it 1.32 each on average. These counts move charge from anions to cations, so they compare only between sites with like neighbours, and to about 0.03 electron. In our tests an imbalance of under 0.2 electron followed the gradient poorly.", "At Y1, Y2, Y3, Zn1 and Zn2, a coarser mesh of k-points may change the gradient by up to a quarter, or by 0.04 × 10²¹ V/m² where it is small.", "Where the asymmetry is near 1, Vzz's sign and axis say little."]}, "run_times": {"this_property": ["r²SCAN single point with electric field gradients, 2 runs (18 atoms): 21 s (192 k-points) and 54 s (384 k-points) on 16 vCPUs (Intel Xeon).", "r²SCAN single point (18 atoms, 192 k-points): 25 s on 16 vCPUs (Intel Xeon).", "Together these used 27 vCPU-minutes."]}}